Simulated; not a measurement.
{"material": "amorphous SiO₂/largely crystalline HfO₂ with an oxide layer of 50% Ga and 50% Ta", "family": "dipole layers between amorphous silica and largely crystalline hafnia", "design": {"dopant": "Ta", "codopant": "Ga", "share": 50}, "added_cations_1e14_per_cm2": {"Ga": 3.63, "Ta": 3.63}, "method": "Learned potentials made this structure. NEP89 quenched the two films, and PET-MAD relaxed them, and then, with every mass set to 25 u, melted the middle of the stack at 5000 K, held it at 3200 K for 4.5 ps, cooled it to 1400 K in 9 ps and then to 100 K, and relaxed it. r²SCAN at 500 eV (PAW, Γ point, dipole correction) then relaxed it for up to 12 steps, towards 0.12 eV/Å. Atoms tagged 0 stayed where the potentials put them, and those tagged 2 moved as one body. The undoped stacks' and crystalline oxides' values were calculated beforehand in the DFT code, with the same PAW files. A threshold shift is the vacuum step of a blank, which is the same stack with a layer of HfO₂, less this stack's.", "check_against_measurements": "This method missed its check: for six elements, differences between mean shifts were 0.32 V off, where 0.25 was allowed and predicting no change gives 0.44. That supports a large change's direction, and not its size. The other quantities are unchecked. No measured shift was compared for Ga.", "limits": "There is no silicon channel, gate metal or fixed charge, and the layer was put at the interface by hand. The potentials have no explicit long-range electrostatics. PET-MAD's energies favour large dipoles more than r²SCAN's do, so it probably exaggerates differences between layers. The slab's free faces can set its gap. The melt's height is fixed by an assumed volume for each oxide, which the added thickness mostly repeats.", "note": "This is one small glass. Its step scatters from glass to glass by 0.6 to 1.2 V, depending on the layer, so only the mean of many is a prediction. A state's shares are as the DFT code divides it among the atoms, and another division would give other shares.", "zero_of_the_shifts": "The blank only adds HfO₂ to HfO₂, which should shift nothing, yet its vacuum step lies 0.26 ± 0.05 V from that of the stack with no layer, for an unknown cause. So the zero of these shifts is unsure by about that much, and those from the blank were mostly more negative than the measured ones.", "threshold_shift_of_all_cells_V": {"mean": 0.022, "standard_error": 0.058, "cells": 127, "mean_from_the_stack_with_no_layer": 0.29}, "r2SCAN": {"vacuum_step_hafnia_less_silica_eV": -1.207, "slab_gap_eV": 4.15, "highest_filled_state_shares": {"O": 0.95, "Si": 0.02, "Hf": 0.02, "Ga": 0.01, "Ta": 0.0}, "lowest_empty_state_shares": {"O": 0.34, "Si": 0.04, "Hf": 0.0, "Ga": 0.0, "Ta": 0.61}, "threshold_shift_V": -0.796, "largest_force_left_eV_per_angstrom": 0.066, "dopants": {"Ga": {"effective_coordination_number": 4.25, "oxygen_bond_angstrom": 1.863, "share_of_its_oxygens_on_Si": 0.47, "share_of_its_oxygens_on_Hf": 0.35}, "Ta": {"effective_coordination_number": 4.83, "oxygen_bond_angstrom": 1.931, "share_of_its_oxygens_on_Si": 0.5, "share_of_its_oxygens_on_Hf": 0.3}}, "Si_O_Si_bridges": 39, "oxygens_on_one_Si": 18, "O_O_bonds": 0}, "structure_from_the_learned_potentials": {"cell_angstrom": [10.5, 10.5, 30.0], "elements": "O O Si O Si Si Si O O O O Si O O O O O O O Si O Si O Si O Si Si O O Si O Si O O O O O Si O O Si O Si Si O O Si O O O O Si Si O O O Si O Si O O O O O O O O Si O Si Si O Hf O O Hf O Hf O O Hf O Hf O O O O O Hf Hf O O Hf O O O O Hf O O Hf O O O O O O O Hf Hf O O O O Hf O Hf O Hf Hf O O Hf Hf Hf O O Hf O O Hf O Hf O O O O Hf O Hf O O O O O Ga O O O Ta O O Ga Ta O O O O O Ta O Ta O O Ga O Ga O", "tags": "011100011011011010010101011011011011110001000101111110110001100010011101221111111222212112211211212112111122122121222221122211212222211122112121111111111111111111111111", "positions_angstrom": [[1.367, 3.552, 9.269], [9.599, 5.009, 12.39], [6.827, 4.972, 9.765], [1.211, 6.025, 13.504], [2.68, 0.043, 7.474], [1.785, 3.06, 7.772], [7.221, 2.867, 6.157], [6.882, 2.34, 15.517], [8.973, 9.409, 11.244], [1.906, 1.447, 7.706], [6.202, 9.081, 11.655], [4.725, 8.472, 12.154], [5.672, 4.278, 8.861], [10.208, 1.744, 12.12], [4.65, 6.89, 12.625], [3.459, 10.0, 8.82], [10.416, 7.508, 16.04], [0.466, 3.497, 6.847], [2.461, 7.602, 8.799], [1.156, 2.182, 12.786], [6.526, 1.433, 5.756], [9.312, 7.078, 17.222], [8.234, 2.994, 7.51], [7.458, 9.865, 10.867], [9.153, 5.465, 6.78], [4.262, 4.562, 16.537], [8.657, 1.419, 12.54], [6.089, 9.77, 6.99], [7.587, 0.902, 11.424], [5.706, 1.134, 15.267], [8.081, 5.749, 9.098], [0.031, 8.962, 11.097], [1.044, 5.487, 10.857], [5.876, 3.805, 6.37], [1.948, 3.128, 11.758], [10.354, 7.48, 11.696], [5.947, 5.932, 10.727], [2.027, 4.259, 10.602], [10.291, 7.312, 8.093], [7.688, 7.738, 7.568], [4.943, 3.433, 7.681], [4.784, 3.51, 17.67], [8.811, 6.591, 7.9], [9.366, 3.856, 6.627], [3.839, 0.305, 6.326], [3.723, 8.38, 10.903], [5.399, 0.698, 6.722], [3.486, 5.01, 10.67], [7.188, 5.074, 13.334], [2.561, 6.984, 18.821], [1.521, 9.09, 14.344], [0.331, 6.039, 12.174], [8.176, 4.358, 12.282], [5.242, 8.067, 8.78], [7.62, 4.008, 10.809], [2.132, 1.005, 13.301], [3.756, 8.474, 9.351], [8.5, 3.417, 5.238], [6.584, 8.789, 8.158], [10.153, 6.936, 18.715], [6.667, 10.321, 15.38], [1.533, 9.385, 7.177], [3.312, 3.668, 7.47], [7.314, 9.8, 9.206], [8.68, 0.59, 13.9], [0.505, 9.265, 9.57], [5.182, 1.82, 7.913], [2.221, 9.884, 13.166], [8.011, 2.874, 13.012], [4.684, 5.533, 11.676], [1.046, 8.33, 8.356], [1.257, 9.655, 11.876], [8.383, 9.674, 23.228], [4.885, 0.61, 24.755], [8.404, 4.152, 21.098], [1.191, 0.378, 18.972], [3.655, 9.186, 19.037], [5.035, 5.224, 19.255], [8.362, 9.4, 21.047], [4.925, 9.347, 21.165], [10.113, 2.822, 20.621], [10.13, 5.542, 22.946], [1.378, 4.423, 23.232], [3.133, 0.286, 22.943], [3.131, 5.533, 22.937], [1.598, 1.903, 17.234], [10.133, 0.291, 22.935], [4.505, 0.978, 16.316], [1.289, 5.46, 19.483], [6.633, 7.009, 24.328], [1.381, 0.608, 24.756], [4.801, 1.623, 21.061], [4.952, 0.186, 19.647], [1.378, 3.05, 24.706], [2.981, 4.343, 19.281], [4.914, 4.123, 21.04], [4.878, 3.052, 24.71], [8.324, 5.377, 19.275], [3.13, 3.008, 22.75], [6.581, 9.348, 19.083], [6.648, 2.76, 20.702], [8.38, 5.862, 24.762], [4.713, 6.82, 20.607], [1.241, 6.856, 20.916], [1.454, 9.454, 20.867], [3.337, 1.349, 18.984], [10.131, 8.265, 22.749], [6.632, 8.263, 22.745], [6.597, 7.92, 20.57], [10.132, 7.012, 24.334], [4.882, 5.86, 24.751], [6.595, 6.559, 19.056], [10.133, 3.015, 22.748], [6.757, 4.085, 19.176], [3.133, 7.007, 24.325], [3.132, 8.259, 22.741], [10.133, 1.758, 24.33], [6.634, 0.29, 22.938], [6.633, 1.756, 24.333], [3.114, 2.807, 20.655], [8.417, 1.643, 20.933], [8.383, 0.608, 24.756], [1.382, 9.673, 23.227], [3.132, 1.756, 24.334], [10.115, 8.155, 20.556], [6.55, 1.348, 19.261], [8.381, 8.304, 24.701], [3.054, 8.042, 20.618], [4.881, 8.301, 24.699], [8.384, 3.05, 24.704], [4.881, 4.418, 23.231], [6.633, 5.538, 22.94], [8.382, 4.425, 23.233], [7.905, 0.355, 17.41], [10.158, 4.275, 19.177], [8.45, 6.899, 20.694], [1.384, 8.302, 24.7], [4.883, 9.672, 23.227], [5.074, 8.561, 16.831], [8.371, 0.264, 19.43], [1.384, 5.861, 24.757], [1.4, 1.662, 20.592], [6.627, 3.011, 22.752], [8.591, 5.652, 17.265], [10.004, 1.513, 18.974], [3.508, 2.146, 17.27], [0.875, 3.022, 14.166], [2.952, 3.732, 16.012], [1.336, 4.149, 21.138], [6.058, 3.622, 13.975], [1.932, 9.424, 17.334], [5.238, 1.831, 13.85], [1.19, 6.375, 15.243], [3.403, 7.982, 17.349], [8.262, 8.258, 17.086], [5.287, 4.662, 15.287], [4.325, 5.955, 17.368], [10.151, 0.112, 16.036], [2.668, 7.212, 15.831], [0.839, 3.209, 16.024], [10.097, 9.561, 19.092], [8.579, 1.046, 15.789], [3.824, 9.45, 13.104], [9.53, 2.68, 16.159], [6.762, 9.241, 17.049], [4.879, 4.2, 12.603], [0.762, 9.228, 15.938], [0.757, 5.003, 16.447]]}, "structure_after_r2SCAN": {"cell_angstrom": [10.5, 10.5, 30.0], "elements": "O O Si O Si Si Si O O O O Si O O O O O O O Si O Si O Si O Si Si O O Si O Si O O O O O Si O O Si O Si Si O O Si O O O O Si Si O O O Si O Si O O O O O O O O Si O Si Si O Hf O O Hf O Hf O O Hf O Hf O O O O O Hf Hf O O Hf O O O O Hf O O Hf O O O O O O O Hf Hf O O O O Hf O Hf O Hf Hf O O Hf Hf Hf O O Hf O O Hf O Hf O O O O Hf O Hf O O O O O Ga O O O Ta O O Ga Ta O O O O O Ta O Ta O O Ga O Ga O", "tags": "011100011011011010010101011011011011110001000101111110110001100010011101221111111222212112211211212112111122122121222221122211212222211122112121111111111111111111111111", "positions_angstrom": [[1.367, 3.552, 9.269], [9.552, 4.938, 12.478], [6.818, 4.981, 9.784], [0.99, 6.334, 13.539], [2.68, 0.043, 7.474], [1.785, 3.06, 7.772], [7.221, 2.867, 6.157], [6.736, 2.496, 15.676], [8.939, 9.455, 11.246], [1.906, 1.447, 7.706], [6.152, 9.079, 11.664], [4.672, 8.466, 12.169], [5.672, 4.278, 8.861], [10.097, 1.683, 12.235], [4.597, 6.881, 12.61], [3.459, 10.0, 8.82], [10.214, 7.687, 16.194], [0.466, 3.497, 6.847], [2.461, 7.602, 8.799], [1.077, 2.124, 12.811], [6.526, 1.433, 5.756], [9.164, 7.293, 17.434], [8.234, 2.994, 7.51], [7.412, 9.874, 10.882], [9.153, 5.465, 6.78], [4.111, 4.73, 16.714], [8.535, 1.4, 12.655], [6.089, 9.77, 6.99], [7.502, 0.89, 11.495], [5.536, 1.302, 15.489], [8.081, 5.749, 9.098], [-0.055, 8.875, 11.065], [1.048, 5.443, 10.98], [5.876, 3.805, 6.37], [1.85, 3.057, 11.759], [10.089, 7.348, 11.452], [5.905, 5.927, 10.731], [1.993, 4.214, 10.644], [10.291, 7.312, 8.093], [7.688, 7.738, 7.568], [4.943, 3.433, 7.681], [4.603, 3.682, 17.859], [8.811, 6.591, 7.9], [9.366, 3.856, 6.627], [3.839, 0.305, 6.326], [3.696, 8.422, 10.9], [5.399, 0.698, 6.722], [3.464, 4.939, 10.695], [7.142, 5.092, 13.451], [2.501, 7.131, 19.087], [1.47, 9.211, 14.547], [0.195, 6.053, 12.183], [8.094, 4.343, 12.377], [5.242, 8.067, 8.78], [7.577, 4.042, 10.874], [2.056, 0.912, 13.182], [3.756, 8.474, 9.351], [8.5, 3.417, 5.238], [6.584, 8.789, 8.158], [10.055, 7.195, 18.896], [6.49, 10.48, 15.598], [1.533, 9.385, 7.177], [3.312, 3.668, 7.47], [7.314, 9.8, 9.206], [8.486, 0.6, 14.035], [0.505, 9.265, 9.57], [5.182, 1.82, 7.913], [2.134, 9.793, 13.23], [7.899, 2.866, 13.084], [4.65, 5.51, 11.689], [1.046, 8.33, 8.356], [1.157, 9.35, 12.005], [8.182, 9.908, 23.454], [4.684, 0.844, 24.981], [8.192, 4.394, 21.315], [0.98, 0.636, 19.176], [3.501, 9.376, 19.237], [4.806, 5.495, 19.49], [8.152, 9.639, 21.261], [4.733, 9.604, 21.378], [9.903, 3.064, 20.842], [9.93, 5.776, 23.172], [1.178, 4.657, 23.458], [2.932, 0.52, 23.169], [2.931, 5.768, 23.163], [1.4, 2.068, 17.386], [9.932, 0.526, 23.161], [4.359, 1.172, 16.57], [1.11, 5.686, 19.741], [6.432, 7.244, 24.554], [1.18, 0.842, 24.982], [4.599, 1.856, 21.256], [4.754, 0.421, 19.838], [1.178, 3.285, 24.932], [2.772, 4.53, 19.48], [4.689, 4.359, 21.259], [4.677, 3.286, 24.936], [8.099, 5.61, 19.493], [2.93, 3.242, 22.976], [6.388, 9.573, 19.281], [6.438, 2.997, 20.922], [8.179, 6.096, 24.988], [4.549, 7.06, 20.893], [1.065, 7.109, 21.141], [1.282, 9.692, 21.081], [3.113, 1.558, 19.198], [9.931, 8.499, 22.975], [6.431, 8.497, 22.971], [6.416, 8.169, 20.8], [9.932, 7.246, 24.56], [4.681, 6.095, 24.977], [6.383, 6.812, 19.288], [9.932, 3.25, 22.974], [6.52, 4.342, 19.413], [2.932, 7.241, 24.551], [2.931, 8.494, 22.967], [9.933, 1.993, 24.556], [6.433, 0.525, 23.164], [6.432, 1.991, 24.559], [2.913, 3.028, 20.882], [8.216, 1.885, 21.148], [8.183, 0.843, 24.982], [1.181, 9.908, 23.453], [2.932, 1.991, 24.56], [9.941, 8.401, 20.771], [6.36, 1.582, 19.48], [8.181, 8.538, 24.928], [2.886, 8.283, 20.851], [4.681, 8.536, 24.925], [8.183, 3.284, 24.93], [4.681, 4.653, 23.457], [6.432, 5.772, 23.166], [8.182, 4.66, 23.46], [7.746, 0.558, 17.601], [9.966, 4.54, 19.424], [8.284, 7.147, 20.876], [1.184, 8.536, 24.926], [4.683, 9.907, 23.453], [4.883, 8.742, 17.026], [8.178, 0.511, 19.64], [1.184, 6.095, 24.983], [1.184, 1.904, 20.803], [6.426, 3.246, 22.979], [8.436, 5.87, 17.504], [9.8, 1.773, 19.176], [3.305, 2.349, 17.478], [0.878, 2.947, 14.215], [2.764, 3.933, 16.212], [1.147, 4.386, 21.371], [5.939, 3.733, 14.153], [1.753, 9.583, 17.553], [5.058, 1.961, 14.063], [0.964, 6.57, 15.306], [3.218, 8.158, 17.569], [8.096, 8.463, 17.344], [5.098, 4.787, 15.415], [4.202, 6.127, 17.534], [9.985, 0.202, 16.207], [2.396, 7.321, 16.119], [0.695, 3.305, 16.042], [9.907, 9.812, 19.325], [8.42, 1.121, 15.923], [3.738, 9.369, 13.161], [9.387, 2.765, 16.154], [6.574, 9.415, 17.281], [4.845, 4.226, 12.672], [0.646, 9.359, 16.117], [0.45, 5.097, 16.298]]}, "run_times": ["melt and quench of 2 cells with the learned potential PET-MAD, 64 runs (168 atoms): 1,980 to 5,431 s each on 4 vCPUs (AMD EPYC, Intel Xeon).", "r²SCAN relaxation, 128 runs (168 atoms): 87 to 1,129 s each on 16 vCPUs (AMD EPYC, Intel Xeon).", "HSE06 single point, 4 runs (168 atoms): 411 to 964 s each on 16 vCPUs (AMD EPYC, Intel Xeon)."]}